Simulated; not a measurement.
{"formula": "NiBO3", "space_group": "R-3c", "property": "magnetic ground state among collinear orders", "method": {"name": "r²SCAN+U (U = 2.4 eV on Ni)", "program": "dft", "known_error": "On oxides and halides with a U in our tests, it told rightly whether a magnet has a net moment or is an antiferromagnet in 158 of 184, missed measured ordered moments by 0.3 μB on average, and gave an order to 10 of 11 that really have none. Its competing phases and elements may have used any of our builds. Put on one zero, their energies agreed within 0.13 meV per atom in nine of ten, but about one magnetic run in fifty ended in another state."}, "notes": ["The moments are spins alone, and a site's is that within a sphere whose radius is about 0.4 of its atom's shortest bond.", "The polarisation is averaged over about 0.1 eV."], "caution": "Some of these results are doubtful; see the notes after them.", "structure": {"cell": {"a": 4.531, "c": 14.175}, "sites": [["Ni", "6b", 0, 0, 0], ["B", "6a", 0, 0, 0.25], ["O", "18e", 0.3028, 0, 0.25]], "relaxed_in": "r²SCAN+U (U = 2.4 eV on Ni)", "starting_structure": "a calculated one from the Open Quantum Materials Database"}, "values": {"magnetic_order": "ferromagnetic", "kind_of_order_is_decided_in_this_method": true, "net_moment_μB_per_formula_unit": 1.0, "magnetisation_T": 0.28, "site_moments_μB": {"Ni": 1.28, "O": -0.08}, "spin_polarisation_at_fermi_level_percent": 100, "whole_band_gap_of_the_insulating_spin_eV": 3.08, "list_of_orders": [{"order": "parallel spins", "energy_meV_per_magnetic_atom": 0}, {"order": "spins opposed in 1/6 of the Ni–Ni pairs at 3.53 Å and 1/3 at 4.53 Å", "energy_meV_per_magnetic_atom": 37}, {"order": "spins opposed in half of the Ni–Ni pairs at 3.53 Å and 2/3 at 4.53 Å", "energy_meV_per_magnetic_atom": 81}, {"order": "spins opposed in 1/3 of the Ni–Ni pairs at 3.53 Å and 2/3 at 4.53 Å", "energy_meV_per_magnetic_atom": 88}, {"order": "spins opposed in all of the Ni–Ni pairs at 3.53 Å and none at 4.53 Å", "energy_meV_per_magnetic_atom": 357}]}, "ground_state": {"method": "r²SCAN+U", "program": "dft", "energy_above_hull_meV_per_atom": 80}, "notes_on_the_results": {"notes": ["By their coarse meshes of k-points, the list's energies can be several meV off.", "In a separate calculation of its elastic constants at 0 K, a strain lowered the structure's energy, so it came out mechanically unstable. These values are for it undistorted.", "This is the lowest state found from eight collinear starts. The list's distances and energies, per Ni, are from rougher runs with fewer k-points, on the structure relaxed from parallel spins. With the two compared states relaxed and with the full k-points, the best other state of short period (spins opposed in 1/3 of the pairs at 3.53 Å and 2/3 at 4.53 Å) lies 49 meV per Ni higher. An order that turns over less often, as with two layers up and two down, or unevenly, as with one spin in four, lies closer to parallel spins, at +28 meV per Ni with the full k-points, but isn't counted as the best other state. The list leaves out further states, from +127 up.", "The best other state, which lay at +88 meV per Ni in the rougher runs, has relaxed into a structure that differs from the ground state's by a strain of up to 2.4% and shifts of up to 0.07 Å. A start with parallel spins that is relaxed from there reaches no clearly lower form.", "The electrons with a U may settle in several states, and this is the lowest that a search found in this cell.", "It is a half-metal, with its gap in the minority spin.", "The crystal comes out as a metal with its U, which suits insulators: a U favours moments, and an order of charges or orbitals that would open a gap can be missed."]}}